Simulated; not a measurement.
{"formula": "C30H28Cu2N6O12", "space_group": "P-1", "property": "magnetic ground state among collinear orders", "method": {"name": "r²SCAN+rVV10", "program": "dft", "known_error": "On insulators without a U in our tests, it told rightly whether a magnet has a net moment or is an antiferromagnet in 124 of 135, missed measured ordered moments by 0.4 μB on average, and gave an order to 9 of 22 that really have none. Its competing phases and elements may have used any of our builds. Put on one zero, their energies agreed within 0.13 meV per atom in nine of ten, but about one magnetic run in fifty ended in another state."}, "notes": ["The moments are spins alone, and a site's is that within a sphere whose radius is about 0.4 of its atom's shortest bond.", "A label such as N1 counts that element's sites, in the structure's order.", "r²SCAN binds monovalent Cu in oxides too weakly against divalent Cu and the metal, by about 0.1 eV for each Cu atom in our test against measurement. So it makes Cu₂O unstable against CuO and Cu, though the real one is stable.", "Without a U, the gap in r²SCAN+rVV10 of a compound with moments on an open d shell can be several times too narrow."], "caution": "Some of these results are doubtful; see the notes after them.", "values": {"magnetic_order": "antiferromagnetic", "kind_of_order_is_decided_in_this_method": true, "net_moment_μB_per_formula_unit": 0.0, "site_moments_μB": {"N1": [0.03, -0.03], "N2": [0.05, -0.05], "Cu": [0.64, -0.64], "O4": [0.05, -0.05], "O5": [0.06, -0.06]}, "list_of_orders": [{"order": "the ground state's order (spins opposed in all of the Cu–Cu pairs at 5.75 Å, all at 6.70 Å, none at 6.77 Å and all at 7.78 Å)", "energy_meV_per_magnetic_atom": -1.5}, {"order": "spins opposed in all of the Cu–Cu pairs at 5.75 Å, all at 6.70 Å, none at 6.77 Å and none at 7.78 Å", "energy_meV_per_magnetic_atom": -1.4}, {"order": "spins opposed in all of the Cu–Cu pairs at 5.75 Å, none at 6.70 Å, none at 6.77 Å and all at 7.78 Å", "energy_meV_per_magnetic_atom": -1.3}, {"order": "spins opposed in all of the Cu–Cu pairs at 5.75 Å, none at 6.70 Å, none at 6.77 Å and none at 7.78 Å", "energy_meV_per_magnetic_atom": -1.3}, {"order": "parallel spins", "energy_meV_per_magnetic_atom": 0}]}, "structure": {"cell": {"a": 6.765, "b": 10.005, "c": 10.983, "alpha": 104.44, "beta": 100.07, "gamma": 98.7}, "sites": [["N", "2i", 0.1326, 0.2196, 0.4625], ["N", "2i", 0.1759, 0.336, 0.8444], ["N", "2i", 0.2602, 0.9018, 0.0218], ["H", "2i", -0.0009, 0.138, 0.8142], ["H", "2i", 0.0274, 0.127, 0.4361], ["H", "2i", 0.1149, 0.5942, 0.3642], ["H", "2i", 0.0634, 0.2932, 0.4306], ["H", "2i", 0.1481, 0.406, 0.2019], ["H", "2i", 0.199, 0.8444, 0.7136], ["H", "2i", 0.2594, 0.7196, 0.3369], ["H", "2i", 0.2635, 0.9793, 0.3953], ["H", "2i", 0.3025, 0.8675, 0.1002], ["H", "2i", 0.3385, 0.5937, 0.1236], ["H", "2i", 0.3429, 0.538, 0.8896], ["H", "2i", 0.3235, 0.0397, 0.9169], ["H", "2i", 0.3908, 0.4186, 0.4152], ["H", "2i", 0.4141, 0.1126, 0.0858], ["Cu", "2i", 0.1825, 0.2823, 0.6582], ["C", "2i", 0.0521, 0.2622, 0.0122], ["C", "2i", 0.068, 0.2387, 0.8849], ["C", "2i", 0.0698, 0.8493, 0.9473], ["C", "2i", 0.1557, 0.3892, 0.1017], ["C", "2i", 0.2447, 0.5737, 0.6556], ["C", "2i", 0.2593, 0.4918, 0.0582], ["C", "2i", 0.2637, 0.4617, 0.9284], ["C", "2i", 0.3081, 0.2011, 0.4111], ["C", "2i", 0.3354, 0.8311, 0.677], ["C", "2i", 0.36, 0.0693, 0.3821], ["C", "2i", 0.3887, 0.6998, 0.6492], ["C", "2i", 0.4019, 0.0864, 0.6859], ["C", "2i", 0.3961, 0.0184, 0.005], ["C", "2i", 0.4318, 0.3161, 0.3934], ["C", "2i", 0.461, 0.9461, 0.6614], ["O", "2i", -0.0011, 0.8865, 0.8531], ["O", "2i", 0.0596, 0.5778, 0.6521], ["O", "2i", 0.152, 0.6965, 0.3813], ["O", "2i", 0.2099, 0.0855, 0.6549], ["O", "2i", 0.3252, 0.4679, 0.6627], ["O", "2i", 0.4616, 0.8037, 0.2674]], "relaxed_in": "r²SCAN+rVV10", "starting_structure": "a measured one from the Crystallography Open Database"}, "ground_state": {"method": "r²SCAN+rVV10", "program": "dft", "energy_above_hull_meV_per_atom": 185}, "notes_on_the_results": {"notes": ["By their coarse meshes of k-points, the list's energies can be several meV off.", "Spins are opposed in all of the Cu–Cu pairs at 5.75 Å and in all at 6.70 Å. The spins form alternating (010) layers, 4.1 to 5.4 Å apart.", "This is the lowest state found from 17 collinear starts. The list's distances and energies, per Cu, are from rougher runs with fewer k-points, on the structure relaxed from parallel spins. With the full k-points, and relaxed only where that promised a gain, this state lies 1.5 meV per Cu below parallel spins. Relaxing this order promised next to no gain, so its structure is the one to which the parallel start relaxed. The list leaves out further states, from −1.3 up."]}}